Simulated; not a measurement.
{"formula": "BaPr2ZnO5", "space_group": "I4/mcm", "property": "relaxed structure and formation energy", "method": {"name": "r²SCAN", "program": "our DFT code", "known_error": "On compounds of trivalent lanthanides with 4f in the core in our tests, it missed measured volumes by 1.5% and five formation enthalpies by 0.1 eV per atom on average. Its competing phases and elements may have used any of our builds. Put on one zero, their energies agreed within 0.13 meV per atom in nine of ten, but about one magnetic run in fifty ended in another state."}, "notes": ["A learned potential took the relaxation's first steps, and DFT finished it. No distortion of lower symmetry was looked for, except any that an order of spins or orbitals brings, so the crystal may be unstable against one.", "The hull is built from a list of measured and predicted phases of these elements, in the same method. Most of those were relaxed by a learned potential and then loosely by DFT, which in a few left the potential's cell as it was.", "A label such as O1 counts that element's sites, in the structure's order.", "The formation energy is relative to bcc Ba, double hcp Pr, hcp Zn and O₂ molecules.", "Our list of phases has no other structure of this formula, so none was compared.", "Pr is calculated as trivalent, with its 4f electrons held in the core, so their moment and levels are left out. Its PAW file is pslibrary's, regenerated with an added f projector that was set by agreement with VASP.", "Holding 4f in the core leaves false steps in formation energy from one lanthanide to the next. In our tests against measurement, and relative to La₂O₃, the sesquioxides in plain r²SCAN are bound too weakly by 0.4 eV for each Pr, 0.25 for Nd and 0.1 for Sm, and too strongly by up to 0.1 for Tb to Er and 0.2 for Tm. Gd's and Lu's, with 4f in the valence, are 0.15 and 0.2 too weak on that scale. The steps are smaller in alloys. The energy above the hull mostly cancels these steps. A frozen 4f shell overstates the lanthanides' contraction. In our r²SCAN tests against measured cells, insulators' volumes were typically 2% too large with Pr or Nd and 1 to 2% too small with Dy to Tm, against 0.5% too large with Y, La or Lu. Pr's filled 4f level can really lie above the anions' bands, and narrow the gap greatly. Pr₂O₃'s measured optical gap is 3.9 eV (quoted by Boust et al., arXiv:2110.00400), while in our test HSE06 gave 5.3 with Pr's 4f shell frozen.", "The gap in r²SCAN is usually too narrow, unless a real 4f level lies inside it."], "structure": {"cell": {"a": 6.831, "c": 11.589}, "sites": [["Ba", "4a", 0, 0, 0.25], ["Pr", "8h", 0.1724, 0.6724, 0], ["Zn", "4b", 0, 0.5, 0.25], ["O", "4c", 0, 0, 0], ["O", "16l", 0.144, 0.644, 0.3677]], "relaxed_in": "r²SCAN", "before_relaxation": {"source": "a calculated one from the Open Quantum Materials Database", "space_group": "I4/mcm", "cell": {"a": 6.797, "c": 11.611}, "sites": [["Ba", "4a", 0, 0, 0.25], ["Pr", "8h", 0.1721, 0.6721, 0], ["Zn", "4b", 0, 0.5, 0.25], ["O", "4c", 0, 0, 0], ["O", "16l", 0.1454, 0.6454, 0.3684]]}}, "values": {"formation_energy_eV_per_atom": -3.003, "energy_above_hull_meV_per_atom": 0, "band_gap_eV": 3.45, "gap_is_direct": false, "least_direct_gap_eV": 3.71, "density_g_per_cm3": 6.93, "volume_Å3_per_atom": 15.02, "magnetic_order_without_4f_moments": "none", "dimensions_of_bonding": 3, "is_polar": false, "nearest_neighbours_Å": {"Zn–O": 1.95, "Pr–O": 2.34, "Ba–O": 2.9}, "neighbours": {"Ba": "10 O (2 at 2.90 and 8 at 2.96 Å)", "Pr": "8 O (2 at 2.34, 2 at 2.53 and 4 at 2.66 Å)", "Zn": "4 O at 1.95 Å [ZnO₄ tetrahedron, angles 91 to 119°]", "O1": "4 Pr at 2.53 Å and 2 Ba at 2.90 Å", "O2": "1 Zn at 1.95 Å, 3 Pr (1 at 2.34 and 2 at 2.66 Å) and 2 Ba at 2.96 Å"}, "shortest_distances_of_other_pairs_Å": {"Pr–Pr": 3.33, "Pr–Zn": 3.34, "Ba–Zn": 3.42, "Ba–Pr": 3.85}, "lowest_mixture_of_other_formulas": [{"formula": "Pr2O3", "space_group": "Ia-3", "share_of_atoms": 0.556, "formation_energy_eV_per_atom": -3.548, "structure_is_from": "the Materials Project"}, {"formula": "BaZnO2", "space_group": "P3_121", "share_of_atoms": 0.444, "formation_energy_eV_per_atom": -2.263, "structure_is_from": "the Materials Project"}], "energy_above_that_mixture_meV_per_atom": -26}, "notes_on_the_results": {"notes": ["Through its 10 O, Ba shares faces with 8 Pr, edges with 4 Ba and 4 Zn, and corners with 2 Ba and 8 Pr. Through its 8 O, Pr shares faces with 4 Ba and 5 Pr, edges with 2 Zn, and corners with 4 Ba, 2 Pr and 2 Zn. Through its 4 O, Zn shares edges with 4 Ba and 4 Pr, and corners with 4 Pr.", "No moments survive from a start with parallel spins.", "The band gap is indirect, from Γ to the zone-boundary point k = (0, 0, 1). The least direct gap lies at the zone-boundary point k = (0, 0, 1). Here k is in the reciprocal axes of the conventional cell."]}, "run_times": {"relaxation_and_ground_state": ["The learned potential PET-OMat, first guess at the structure, which DFT may not use (18 atoms): 9 s on 4 vCPUs (AMD EPYC).", "Our DFT code, r²SCAN single point, 2 runs (18 atoms): 15 s (32 k-points, spin-polarised) and 16 s (144 k-points) on 4 vCPUs (AMD EPYC).", "Our DFT code, r²SCAN relaxation (18 atoms, 32 k-points, 6 steps): 18 s on 4 vCPUs (AMD EPYC).", "Our DFT code, r²SCAN single point with band energies, 2 runs (18 atoms, 32 k-points): 10 s (bands at 7 k-points) and 18 s (bands at 42 k-points) on 4 vCPUs (AMD EPYC).", "Together these used 5.7 vCPU-minutes."]}}